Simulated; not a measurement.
{"material": "HfPt₃ on Ge(001)", "family": "metallic compounds on silicon and germanium", "design": {"semiconductor": "Ge", "face": "(001)", "contact": "HfPt3"}, "name": "HfPt₃ on Ge(001)", "semiconductor": "Ge", "semiconductor_face": "(001)", "contact": "HfPt3", "contact_structure": "relaxed from COD 1523507", "contact_space_group": "P6_3/mmc", "spin": "none, so any magnetic order is left out", "terminating_element": null, "segregated_element": null, "method": "Periodic cells of alternating semiconductor and contact, each with two interfaces and its own orientation of the contact, which takes the strain. The learned potential PET-MAD chose each cell's endings and arrangement. Our DFT code then relaxed all but the semiconductor's middle in r²SCAN (PAW, 480 eV). A barrier joins r²SCAN's Fermi level to the bulk's HSE06 band edges through the electrostatic potential in that middle, with spin–orbit coupling in the valence edge. It and the interface energy are means of the cell's two interfaces. The interface energy is against the bulk semiconductor and the strained contact, whose strain energy is the learned potential's, at the chemical potentials given, which are in the middle of any range that is left free, and against the pure element for any added atoms. That with no reservoir has each cell at the potentials that favour it least, of those that the two crystals allow. A relaxation has settled once its forces are under 0.12 eV/Å and the next step promises under 0.03 eV, or once they are under 0.35 eV/Å and two steps have gained under 0.03 eV.", "check_against_measurements": {"summary": "This method failed its comparison with measurements on such contacts. Against published barriers of 12 compound contacts on Si and Ge, half of them sputtered nitrides and most with one reading, it was 0.30 eV off (root mean square). The difference between two contacts was 0.36 eV off, which is worse than the 0.26 eV of predicting none, and had the right sign in only 7 of 18 pairs that differ by 0.2 eV or more. Three of the nitrides, including the worst miss, had an amorphous layer at the interface, which the calculation lacks, but it fails without them too. SiGe and interface energies are unchecked. So these values are this method's, and aren't known to be a real contact's.", "properties": {}}, "known_limit": "In the comparison with measurements, six of the seven contacts on Ge whose electron barriers were calculated under 0.35 eV measure 0.49 to 0.60 eV. So a low calculated electron barrier on Ge, or a high one for holes, is probably not a real contact's.", "notes": ["with one cell, the barrier is that of the arrangement found, and another search could give a different one", "every interface is clean and at 0 K; the search lets the outer 3 to 4 Å of each crystal mix, which for a reactive metal can take up most or all of the contact, as that may be only 11 Å thick", "the search is short and can miss the lowest arrangement, and the barriers have no image lowering or band bending", "the k-mesh is shifted to leave out the zone's centre, so states at a band's very edge aren't sampled; a negative barrier means that the Fermi level lies in the band, and its size is rough", "VASP supplied the band edges' small steps from the k-mesh to the true extrema, and the spin–orbit shift"], "electron_barrier_eV": 0.61, "hole_barrier_eV": 0.04, "hse06_band_gap_eV": 0.65, "interface_energy_J_per_m2": 1.07, "interface_energy_with_no_reservoir_J_per_m2": 1.23, "values_are": "means over the cells", "cells_without_a_result": 0, "barrier_standard_error_eV": 0.14, "barrier_standard_error_is": "from the 0.14 eV by which such a contact's cells usually scatter", "chemical_potentials_against_the_elements_eV": {"Ge": 0.0, "Hf": -2.3, "Pt": -0.77}, "cells": [{"contact_face": "(0001)", "contact_strains_percent": [0.2, -3.6], "area_angstrom2": 80.5, "formula": "Ge85Hf27Pt83", "electron_barrier_eV": 0.61, "hole_barrier_eV": 0.04, "interface_energy_J_per_m2": 1.07, "depth_of_the_deepest_atom_whose_bonding_differs_from_the_bulks_angstrom": 4.3, "k_mesh": [6, 2, 1], "largest_force_eV_per_angstrom": 0.039, "relaxation_settled": true, "thickest_mixed_layer_angstrom": 0.9, "contact_atoms": 110, "contact_atoms_over_3.6_angstrom_from_the_semiconductors": 84, "structure_from_the_learned_potential": {"lattice_angstrom": [[4.013, 4.013, 0.0], [-12.04, 8.027, 0.0], [-5.22, 4.433, 46.107]], "species": ["Pt", "Pt", "Pt", "Pt", "Pt", "Pt", "Pt", "Pt", "Pt", "Hf", "Hf", "Hf", "Hf", "Hf", "Hf", "Pt", "Pt", "Pt", "Pt", "Pt", "Pt", "Pt", "Pt", "Pt", "Ge", "Ge", "Ge", "Ge", "Pt", "Ge", "Pt", "Ge", "Ge", "Ge", "Ge", "Ge", "Ge", "Ge", "Ge", "Ge", "Ge", "Ge", "Ge", "Ge", "Ge", "Ge", "Ge", "Ge", "Ge", "Ge", "Ge", "Ge", "Ge", "Ge", "Ge", "Ge", "Ge", "Ge", "Ge", "Ge", "Ge", "Ge", "Ge", "Ge", "Ge", "Ge", "Ge", "Ge", "Ge", "Ge", "Ge", "Ge", "Ge", "Ge", "Ge", "Ge", "Ge", "Ge", "Ge", "Ge", "Ge", "Ge", "Ge", "Ge", "Ge", "Ge", "Ge", "Ge", "Ge", "Ge", "Ge", "Ge", "Ge", "Ge", "Ge", "Ge", "Ge", "Ge", "Ge", "Ge", "Ge", "Ge", "Ge", "Ge", "Ge", "Ge", "Ge", "Ge", "Ge", "Ge", "Ge", "Pt", "Pt", "Pt", "Pt", "Pt", "Pt", "Pt", "Pt", "Pt", "Hf", "Hf", "Hf", "Hf", "Hf", "Hf", "Pt", "Pt", "Pt", "Pt", "Pt", "Pt", "Pt", "Pt", "Pt", "Pt", "Pt", "Pt", "Pt", "Pt", "Pt", "Pt", "Pt", "Pt", "Hf", "Hf", "Hf", "Pt", "Pt", "Pt", "Hf", "Hf", "Hf", "Pt", "Pt", "Pt", "Pt", "Pt", "Pt", "Pt", "Pt", "Pt", "Pt", "Pt", "Pt", "Pt", "Pt", "Pt", "Hf", "Hf", "Hf", "Pt", "Pt", "Pt", "Pt", "Pt", "Pt", "Hf", "Hf", "Hf", "Pt", "Pt", "Pt", "Pt", "Pt", "Pt", "Pt", "Pt", "Pt", "Pt", "Pt", "Pt", "Hf", "Hf", "Hf"], "cartesian_positions_angstrom": [[-1.885, 2.718, -14.716], [-5.221, 6.071, -14.716], [-7.884, 6.73, -14.692], [-3.206, 8.1, -14.681], [-2.524, 5.388, -14.687], [0.105, 4.737, -14.685], [2.802, 4.023, -14.665], [-8.565, 9.416, -14.663], [-10.606, 7.378, -14.637], [0.784, 2.031, -14.61], [-5.882, 8.722, -14.598], [-4.55, 3.396, -14.588], [-9.008, 7.843, -12.465], [-3.67, 6.518, -12.443], [1.665, 5.212, -12.424], [-0.379, 3.192, -12.369], [-3.03, 3.877, -12.33], [-4.304, 9.187, -12.281], [-5.697, 4.519, -12.288], [-6.368, 7.139, -12.256], [2.341, 2.523, -12.238], [-1.038, 5.835, -12.226], [0.324, 0.479, -12.208], [-7.015, 9.847, -12.21], [0.592, 2.376, -10.331], [-5.441, 9.693, -10.213], [-8.423, 9.931, -10.158], [-5.322, 5.951, -10.127], [-3.296, 2.35, -10.118], [-1.864, 5.973, -9.901], [0.025, 0.177, -9.357], [-9.546, 7.953, -9.102], [1.528, 4.36, -9.034], [-5.937, 4.066, -8.588], [-5.857, 7.873, -8.597], [-2.112, 3.88, -8.583], [-7.943, 7.986, -7.21], [-0.042, 3.999, -7.158], [-3.924, 8.042, -7.12], [-4.015, 4.038, -7.065], [3.916, 4.032, -7.02], [0.004, 2.039, -5.678], [-8.018, 6.031, -5.701], [-8.033, 9.992, -5.726], [-0.019, 6.006, -5.699], [-3.998, 6.049, -5.668], [-6.02, 10.033, -4.257], [-2.007, 6.02, -4.257], [-6.02, 6.02, -4.257], [2.007, 2.007, -4.257], [-2.007, 2.007, -4.257], [-10.033, 8.027, -2.838], [-2.007, 8.027, -2.838], [-6.02, 8.027, -2.838], [2.007, 4.013, -2.838], [-2.007, 4.013, -2.838], [-4.013, 8.027, -1.419], [0.0, 4.013, -1.419], [-4.013, 4.013, -1.419], [-8.027, 8.027, -1.419], [4.013, 4.013, -1.419], [-8.027, 6.02, 0.0], [0.0, 6.02, 0.0], [-4.013, 6.02, 0.0], [-8.027, 10.033, 0.0], [0.0, 2.007, 0.0], [-2.007, 6.02, 1.419], [2.007, 2.007, 1.419], [-2.007, 2.007, 1.419], [-6.02, 6.02, 1.419], [-6.02, 10.033, 1.419], [-2.007, 8.027, 2.838], [2.007, 4.013, 2.838], [-2.007, 4.013, 2.838], [-6.02, 8.027, 2.838], [-10.033, 8.027, 2.838], [0.0, 4.013, 4.257], [-8.027, 8.027, 4.257], [4.013, 4.013, 4.257], [-4.013, 4.013, 4.257], [-4.013, 8.027, 4.257], [0.012, 6.018, 5.676], [-8.033, 10.024, 5.695], [0.022, 2.003, 5.675], [-4.041, 6.028, 5.671], [-8.056, 6.024, 5.696], [-2.021, 6.02, 7.057], [-1.976, 1.996, 7.089], [-6.046, 6.07, 7.111], [-10.033, 9.986, 7.136], [-6.048, 10.018, 7.154], [-6.04, 4.026, 8.448], [-2.0, 4.023, 8.481], [2.054, 3.994, 8.51], [-10.068, 7.986, 8.618], [-6.075, 8.035, 8.629], [-4.044, 3.994, 9.854], [0.036, 4.072, 9.876], [-3.97, 8.046, 9.938], [-8.067, 11.965, 10.068], [-8.106, 7.994, 10.121], [-3.895, 5.988, 11.249], [-0.122, 2.082, 11.274], [0.032, 6.064, 11.344], [-7.976, 5.923, 11.523], [-8.181, 9.975, 11.642], [-2.014, 2.665, 12.735], [-1.943, 5.679, 12.767], [-5.775, 5.992, 12.782], [-6.035, 9.462, 12.849], [1.601, 2.193, 12.943], [-5.535, 7.67, 14.606], [-2.863, 6.932, 14.809], [0.536, 3.591, 14.863], [-4.877, 4.962, 14.875], [-0.207, 6.262, 14.893], [-1.575, 1.562, 14.908], [-10.872, 8.913, 14.961], [-8.195, 8.314, 14.993], [-6.166, 10.366, 15.037], [-7.542, 5.618, 15.129], [-2.195, 4.224, 15.164], [-8.832, 10.984, 15.195], [-1.333, 7.371, 17.172], [0.032, 2.06, 17.224], [-6.67, 8.723, 17.246], [-4.018, 8.016, 17.257], [-5.991, 6.054, 17.322], [-3.36, 5.379, 17.32], [-0.614, 4.713, 17.334], [2.043, 4.078, 17.363], [-2.661, 2.686, 17.375], [-9.33, 9.406, 17.405], [-8.664, 6.728, 17.391], [-7.285, 11.436, 17.406], [0.48, 3.586, 19.682], [-6.211, 10.272, 19.706], [-4.88, 4.914, 19.671], [-2.864, 6.932, 19.643], [-1.522, 1.592, 19.703], [-8.201, 8.274, 19.708], [-0.206, 6.263, 19.682], [-10.894, 8.95, 19.716], [-5.535, 7.605, 19.665], [-2.201, 4.259, 19.704], [-8.885, 10.955, 19.749], [-7.546, 5.588, 19.704], [-3.775, 3.802, 22.036], [1.576, 2.47, 22.053], [-5.108, 9.149, 22.039], [0.931, 5.147, 22.018], [-9.766, 7.818, 22.03], [-4.417, 6.476, 22.002], [-6.418, 4.458, 22.031], [-1.066, 3.133, 22.044], [-7.751, 9.814, 22.056], [-1.746, 5.834, 22.034], [-0.404, 0.489, 22.058], [-7.087, 7.165, 22.038], [-0.193, 6.266, 24.383], [-10.892, 8.941, 24.389], [-5.541, 7.598, 24.377], [-2.868, 6.933, 24.378], [-1.531, 1.586, 24.387], [-8.216, 8.271, 24.387], [0.477, 3.593, 24.388], [-6.208, 10.276, 24.388], [-4.873, 4.926, 24.382], [-2.199, 4.26, 24.388], [-8.886, 10.949, 24.396], [-7.547, 5.594, 24.386], [-2.659, 2.685, 26.731], [-9.346, 9.372, 26.728], [-3.994, 8.031, 26.723], [2.018, 4.055, 26.728], [-8.682, 6.726, 26.729], [-3.336, 5.388, 26.733], [-1.32, 7.387, 26.745], [0.018, 2.039, 26.744], [-6.668, 8.726, 26.745], [-0.628, 4.719, 26.732], [-7.312, 11.404, 26.727], [-5.975, 6.05, 26.731], [0.475, 3.598, 29.07], [-6.213, 10.283, 29.077], [-4.876, 4.928, 29.101], [-2.873, 6.928, 29.088], [-1.537, 1.583, 29.086], [-8.225, 8.272, 29.076], [-0.19, 6.265, 29.095], [-10.897, 8.934, 29.077], [-5.536, 7.602, 29.08], [-2.203, 4.258, 29.067], [-8.89, 10.948, 29.06], [-7.55, 5.592, 29.061]]}, "structure_relaxed_in_r2scan": {"lattice_angstrom": [[4.013, 4.013, 0.0], [-12.04, 8.027, 0.0], [-5.213, 4.412, 46.011]], "species": ["Pt", "Pt", "Pt", "Pt", "Pt", "Pt", "Pt", "Pt", "Pt", "Hf", "Hf", "Hf", "Hf", "Hf", "Hf", "Pt", "Pt", "Pt", "Pt", "Pt", "Pt", "Pt", "Pt", "Pt", "Ge", "Ge", "Ge", "Ge", "Pt", "Ge", "Pt", "Ge", "Ge", "Ge", "Ge", "Ge", "Ge", "Ge", "Ge", "Ge", "Ge", "Ge", "Ge", "Ge", "Ge", "Ge", "Ge", "Ge", "Ge", "Ge", "Ge", "Ge", "Ge", "Ge", "Ge", "Ge", "Ge", "Ge", "Ge", "Ge", "Ge", "Ge", "Ge", "Ge", "Ge", "Ge", "Ge", "Ge", "Ge", "Ge", "Ge", "Ge", "Ge", "Ge", "Ge", "Ge", "Ge", "Ge", "Ge", "Ge", "Ge", "Ge", "Ge", "Ge", "Ge", "Ge", "Ge", "Ge", "Ge", "Ge", "Ge", "Ge", "Ge", "Ge", "Ge", "Ge", "Ge", "Ge", "Ge", "Ge", "Ge", "Ge", "Ge", "Ge", "Ge", "Ge", "Ge", "Ge", "Ge", "Ge", "Ge", "Pt", "Pt", "Pt", "Pt", "Pt", "Pt", "Pt", "Pt", "Pt", "Hf", "Hf", "Hf", "Hf", "Hf", "Hf", "Pt", "Pt", "Pt", "Pt", "Pt", "Pt", "Pt", "Pt", "Pt", "Pt", "Pt", "Pt", "Pt", "Pt", "Pt", "Pt", "Pt", "Pt", "Hf", "Hf", "Hf", "Pt", "Pt", "Pt", "Hf", "Hf", "Hf", "Pt", "Pt", "Pt", "Pt", "Pt", "Pt", "Pt", "Pt", "Pt", "Pt", "Pt", "Pt", "Pt", "Pt", "Pt", "Hf", "Hf", "Hf", "Pt", "Pt", "Pt", "Pt", "Pt", "Pt", "Hf", "Hf", "Hf", "Pt", "Pt", "Pt", "Pt", "Pt", "Pt", "Pt", "Pt", "Pt", "Pt", "Pt", "Pt", "Hf", "Hf", "Hf"], "cartesian_positions_angstrom": [[-1.862, 2.75, -14.662], [-5.219, 6.071, -14.687], [-7.867, 6.744, -14.641], [-3.183, 8.13, -14.642], [-2.506, 5.4, -14.63], [0.115, 4.754, -14.617], [2.825, 4.042, -14.615], [-8.541, 9.444, -14.63], [-10.594, 7.393, -14.606], [0.804, 2.053, -14.561], [-5.867, 8.726, -14.548], [-4.541, 3.409, -14.523], [-9.014, 7.88, -12.414], [-3.693, 6.55, -12.431], [1.685, 5.245, -12.357], [-0.353, 3.215, -12.32], [-3.035, 3.88, -12.285], [-4.306, 9.212, -12.269], [-5.702, 4.544, -12.222], [-6.372, 7.177, -12.231], [2.368, 2.556, -12.22], [-1.03, 5.837, -12.178], [0.327, 0.506, -12.19], [-7.004, 9.896, -12.209], [0.673, 2.393, -10.298], [-5.454, 9.653, -10.205], [-8.379, 9.937, -10.118], [-5.213, 5.924, -10.066], [-3.32, 2.33, -10.073], [-2.162, 6.005, -9.928], [0.113, 0.191, -9.359], [-9.484, 7.923, -9.136], [1.6, 4.381, -8.984], [-5.902, 4.052, -8.554], [-5.848, 7.835, -8.548], [-2.123, 3.908, -8.607], [-7.946, 7.958, -7.192], [-0.048, 3.997, -7.159], [-3.899, 8.047, -7.096], [-3.993, 3.992, -7.035], [3.852, 4.016, -7.034], [-0.007, 2.036, -5.679], [-8.018, 6.018, -5.678], [-8.032, 9.973, -5.728], [-0.018, 5.98, -5.673], [-3.994, 6.032, -5.672], [-6.02, 10.033, -4.257], [-2.007, 6.02, -4.257], [-6.02, 6.02, -4.257], [2.007, 2.007, -4.257], [-2.007, 2.007, -4.257], [-10.033, 8.027, -2.838], [-2.007, 8.027, -2.838], [-6.02, 8.027, -2.838], [2.007, 4.013, -2.838], [-2.007, 4.013, -2.838], [-4.013, 8.027, -1.419], [0.0, 4.013, -1.419], [-4.013, 4.013, -1.419], [-8.027, 8.027, -1.419], [4.013, 4.013, -1.419], [-8.027, 6.02, 0.0], [0.0, 6.02, 0.0], [-4.013, 6.02, 0.0], [-8.027, 10.033, 0.0], [0.0, 2.007, 0.0], [-2.007, 6.02, 1.419], [2.007, 2.007, 1.419], [-2.007, 2.007, 1.419], [-6.02, 6.02, 1.419], [-6.02, 10.033, 1.419], [-2.007, 8.027, 2.838], [2.007, 4.013, 2.838], [-2.007, 4.013, 2.838], [-6.02, 8.027, 2.838], [-10.033, 8.027, 2.838], [0.0, 4.013, 4.257], [-8.027, 8.027, 4.257], [4.013, 4.013, 4.257], [-4.013, 4.013, 4.257], [-4.013, 8.027, 4.257], [0.006, 6.018, 5.674], [-8.033, 10.02, 5.692], [0.017, 2.002, 5.672], [-4.044, 6.028, 5.671], [-8.062, 6.024, 5.696], [-2.026, 6.016, 7.057], [-1.981, 1.999, 7.082], [-6.054, 6.067, 7.112], [-10.034, 9.983, 7.126], [-6.052, 10.007, 7.157], [-6.051, 4.024, 8.443], [-2.003, 4.02, 8.481], [2.045, 3.991, 8.486], [-10.077, 7.982, 8.605], [-6.09, 8.024, 8.641], [-4.055, 3.98, 9.836], [0.041, 4.061, 9.85], [-3.98, 8.029, 9.941], [-8.081, 11.976, 10.04], [-8.13, 7.996, 10.122], [-3.895, 5.969, 11.247], [-0.164, 2.085, 11.257], [0.032, 6.046, 11.322], [-8.003, 5.902, 11.528], [-8.209, 10.001, 11.631], [-2.059, 2.691, 12.719], [-1.921, 5.624, 12.749], [-5.776, 5.97, 12.792], [-6.081, 9.472, 12.872], [1.545, 2.188, 12.949], [-5.532, 7.663, 14.635], [-2.841, 6.94, 14.793], [0.565, 3.596, 14.882], [-4.851, 4.986, 14.882], [-0.185, 6.27, 14.83], [-1.543, 1.559, 14.896], [-10.849, 8.919, 14.972], [-8.165, 8.318, 15.019], [-6.144, 10.371, 15.048], [-7.532, 5.615, 15.134], [-2.182, 4.216, 15.163], [-8.812, 10.983, 15.194], [-1.328, 7.379, 17.117], [0.028, 2.084, 17.195], [-6.67, 8.745, 17.264], [-4.02, 8.009, 17.229], [-5.98, 6.075, 17.309], [-3.357, 5.396, 17.297], [-0.593, 4.735, 17.317], [2.045, 4.092, 17.359], [-2.671, 2.69, 17.361], [-9.337, 9.401, 17.4], [-8.663, 6.737, 17.396], [-7.276, 11.456, 17.39], [0.493, 3.592, 19.663], [-6.199, 10.284, 19.692], [-4.872, 4.922, 19.643], [-2.85, 6.939, 19.61], [-1.511, 1.604, 19.678], [-8.186, 8.283, 19.697], [-0.197, 6.27, 19.656], [-10.88, 8.959, 19.695], [-5.519, 7.614, 19.652], [-2.191, 4.265, 19.685], [-8.872, 10.964, 19.734], [-7.529, 5.596, 19.695], [-3.764, 3.79, 22.003], [1.591, 2.46, 22.03], [-5.092, 9.139, 22.022], [0.952, 5.141, 21.995], [-9.743, 7.812, 22.016], [-4.394, 6.467, 21.981], [-6.394, 4.448, 22.001], [-1.042, 3.126, 22.016], [-7.724, 9.805, 22.036], [-1.72, 5.839, 22.004], [-0.375, 0.496, 22.028], [-7.058, 7.168, 22.017], [-0.185, 6.274, 24.353], [-10.883, 8.947, 24.36], [-5.532, 7.604, 24.358], [-2.86, 6.937, 24.352], [-1.521, 1.591, 24.357], [-8.205, 8.275, 24.362], [0.486, 3.6, 24.358], [-6.199, 10.282, 24.364], [-4.866, 4.932, 24.351], [-2.192, 4.265, 24.351], [-8.878, 10.954, 24.366], [-7.537, 5.598, 24.357], [-2.664, 2.69, 26.695], [-9.351, 9.381, 26.696], [-4.001, 8.038, 26.699], [2.013, 4.076, 26.698], [-8.686, 6.749, 26.697], [-3.339, 5.408, 26.699], [-1.321, 7.407, 26.707], [0.018, 2.058, 26.707], [-6.67, 8.745, 26.716], [-0.62, 4.739, 26.693], [-7.304, 11.425, 26.693], [-5.965, 6.073, 26.704], [0.483, 3.604, 29.034], [-6.2, 10.289, 29.047], [-4.864, 4.937, 29.064], [-2.863, 6.934, 29.053], [-1.528, 1.588, 29.049], [-8.221, 8.273, 29.044], [-0.18, 6.271, 29.044], [-10.889, 8.937, 29.029], [-5.529, 7.612, 29.052], [-2.191, 4.261, 29.013], [-8.876, 10.95, 29.014], [-7.54, 5.6, 29.021]]}}], "notes_on_the_results": {"notes": ["the search could add or remove atoms at the chemical potentials given, as if from a reservoir, and the interface energy includes what that gained; had the two crystals been their only source, with pure elements left over, the same cells would give 1.23 J/m², or less if those elements reacted in turn"]}, "run_times": ["structure search with the learned potential PET-MAD (195 atoms): 1,454 s on 16 vCPUs (AMD EPYC).", "r²SCAN relaxation in our DFT code (195 atoms): 300 s on 60 vCPUs (AMD EPYC).", "r²SCAN single point in our DFT code (195 atoms): 876 s on 60 vCPUs (AMD EPYC)."]}